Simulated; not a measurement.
{"formula": "K3CdCl5", "space_group": "I4/mcm", "property": "effective masses", "method": {"name": "r²SCAN+rVV10 without spin–orbit coupling or phonons, as the bare bands' conductivity masses, averaged over each edge's carriers at 300 K", "program": "The DFT code and BoltzTraP2 26.3.1", "known_error": "We have no test on bands as narrow as its holes', whose masses depend strongly on the functional, and whose real carriers often hop as small polarons, while in our tests the electrons' masses of 12 semiconductors were 8% off HSE06's."}, "notes": ["A carrier's mass is the harmonic mean over directions.", "The distance to the next band is the least at one k-point, among the states within 0.1 eV of the edge.", "A density-of-states mass gives the effective density of states at 300 K, and can lie under the conductivity mass where a band isn't parabolic.", "Coordinates of k are in the reciprocal axes of the conventional cell.", "The remaining notes are on the crystal's structure and ground state.", "The gap of a halide in r²SCAN+rVV10 is typically 25 to 35% too narrow, by our tests."], "values": {"electron_mass_mₑ": 0.57, "electron_masses_by_direction_mₑ": {"in the ab plane": 0.58, "along c": 0.56}, "electron_density_of_states_mass_mₑ": 0.56, "effective_density_of_conduction_states_at_300_K_per_cm3": 1e+19, "conduction_bottom_at": "Γ", "distance_to_the_next_conduction_band_eV": 1.13, "hole_mass_mₑ": 7.2, "hole_masses_by_direction_mₑ": {"in the ab plane": 5.6, "along c": 17}, "hole_density_of_states_mass_mₑ": 5.2, "effective_density_of_valence_states_at_300_K_per_cm3": 3e+20, "valence_top_at": "zone-boundary point k = (0, 0, 1)", "distance_to_the_next_valence_band_eV": 0.06}, "structure": {"cell": {"a": 8.22, "c": 14.843}, "sites": [["K", "4a", 0, 0, 0.25], ["K", "8h", 0.1545, 0.6545, 0], ["Cd", "4b", 0, 0.5, 0.25], ["Cl", "4c", 0, 0, 0], ["Cl", "16l", 0.1628, 0.6628, 0.3545]], "relaxed_in": "r²SCAN+rVV10", "starting_structure": "a calculated one from the Alexandria database"}, "ground_state": {"method": "r²SCAN+rVV10", "program": "dft", "energy_above_hull_meV_per_atom": 61, "magnetic_order": "none"}, "run_times": {"this_property": ["r²SCAN+rVV10 single point with band energies, 5 runs (18 atoms, 16 k-points): from 9 s (bands at 18 k-points) to 51 s (bands at 320 k-points) on 16 vCPUs, summing to 2.2 min.", "BoltzTraP2, band interpolation and Boltzmann transport (18 atoms, 7 bands, 125 irreducible k-points): 4 s on 4 vCPUs (AMD EPYC).", "Together these used 35 vCPU-minutes."]}}